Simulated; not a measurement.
{"material": "GaN with Ca on 8.33% of the cation sites and Zr on 8.33% of the cation sites, stress-free", "series": ["Wurtzites with 4 Ca on cation sites and 4 Zr on cation sites, in a cell of 48 formula units, stress-free: the host changes", "GaN with 4 X on cation sites and 4 Zr on cation sites, in a cell of 48 formula units, stress-free: the element X changes", "GaN with 4 Ca on cation sites and 4 X on cation sites, in a cell of 48 formula units, stress-free: the element X changes", "GaN with n Ca on cation sites and n Zr on cation sites, in a cell of 48 formula units, stress-free: the number n changes"], "method": "Plane-wave PAW DFT in our DFT code, with static nuclei, in a neutral periodic cell of 48 formula units, Ga40Ca4Zr4N48. Structures were searched with the learned potential PET-MAD, which also proposed the steps, and relaxed on r²SCAN+rVV10's forces at the k-point (¼, ¼, ¼). Values in r²SCAN, PBEsol and LDA are each relaxed again in that functional, on its own lattice, and HSE06's are single points on the r²SCAN+rVV10 structures. Energies, gaps and charges are taken on four k-points that include Γ, after a search for lower electronic states, which also tries spin in the main method, and in the others if the gap is narrow. A gap is between the last filled and the first empty level there, a defect's included. The smooth cutoff is centred at 570 eV, or 510 eV in HSE06. The cell's size and c/a are free, and it keeps its hexagonal or cubic shape. The cations are in one fixed quasi-random arrangement. Coordinations are Hoppe's effective ones, with their weighted bond lengths. The layered structure is the wurtzite's own cell, relaxed with each column's mean buckling held at zero, so it needn't be a minimum. Rock salt and zinc blende have a quasi-random arrangement of their own. Two cells' levels are lined up by the mean electrostatic potential at their N atoms. There is no vibrational, surface or interface energy.", "known_errors": ["The checks against measurements give mean differences, for r²SCAN+rVV10 unless another method is named. Our marks were set beforehand. A value's is in brackets, and changes between compositions or stresses have to be within 50% of their size, with 80% going the right way.", "The lattice constant a, against AlScN and GaScN films: 0.8% off on 13 values (mark 1%); the changes are 31% off; 9 of 9 go the right way. This met our marks.", "The ratio c/a, against AlScN, AlBN, GaScN and ZnMgO films: 0.9% off on 20 values (mark 1.5%); the changes are 33% off; 12 of 12 go the right way. This met our marks.", "The HSE06 gap, against AlScN, AlBN, AlYN and ZnMgO films: 12% off on 13 values (mark 10%); the changes are 39% off; 7 of 8 go the right way. This missed our marks.", "The dopant's share past which rock salt is lower than wurtzite, against where it first appears in films: 33% off on 4 values (mark 25%). This missed our marks. It's 49% against 35 to 40% in AlScN, 37% against 58% in ZnMgO, and 19% against 30% in AlCrN.", "Other dopants weren't checked, nor the effects of vacancies or strain.", "VASP's r²SCAN+rVV10 differs by 1% on 7 energies (of 339 meV per formula unit on average).", "In undoped crystals, on 33 energies (of 350 meV per formula unit on average), the differences from the RPA are 3% for r²SCAN+rVV10, 5% for r²SCAN, 9% for PBEsol, 6% for LDA and 4% for HSE06.", "A doped cell's stress-free phases are searched twice, the second time harder. So a lower form may remain.", "Another quasi-random arrangement of the dopants changed 36 energies between phases by 5% on average, and 27 meV per formula unit at most."], "energy_over_the_wurtzite_phase_meV_per_formula_unit": {"layered hexagonal (held flat)": {"r²SCAN+rVV10": 340.0, "r²SCAN": 348.3, "PBEsol": 316.0, "LDA": 324.8, "HSE06": 345.4, "methods_agree_on_the_sign": "yes"}, "rock salt": {"r²SCAN+rVV10": 599.1, "r²SCAN": 639.2, "PBEsol": 562.1, "LDA": 570.4, "HSE06": 656.3, "methods_agree_on_the_sign": "yes"}, "zinc blende": {"r²SCAN+rVV10": 31.8, "r²SCAN": 31.8, "PBEsol": 28.2, "LDA": 28.2, "HSE06": 36.5, "methods_agree_on_the_sign": "yes"}}, "lowest_of_these": {"r²SCAN+rVV10": "wurtzite", "r²SCAN": "wurtzite", "PBEsol": "wurtzite", "LDA": "wurtzite", "HSE06": "wurtzite"}, "changes": {"from": "GaN, stress-free", "the layered hexagonal (held flat) phase's energy over the wurtzite phase's, in meV per formula unit": {"r²SCAN+rVV10": -150.2, "r²SCAN": -147.1, "PBEsol": -152.1, "LDA": -162.2, "HSE06": -144.3, "methods_agree_on_the_sign": "yes"}, "the rock salt phase's energy over the wurtzite phase's, in meV per formula unit": {"r²SCAN+rVV10": -292.2, "r²SCAN": -307.9, "PBEsol": -298.4, "LDA": -310.2, "HSE06": -298.8, "methods_agree_on_the_sign": "yes"}, "the zinc blende phase's energy over the wurtzite phase's, in meV per formula unit": {"r²SCAN+rVV10": 18.1, "r²SCAN": 17.8, "PBEsol": 16.6, "LDA": 17.4, "HSE06": 17.6, "methods_agree_on_the_sign": "yes"}, "the wurtzite phase's gap, in eV": {"r²SCAN+rVV10": -0.3, "r²SCAN": -0.29, "PBEsol": -0.26, "LDA": -0.32, "HSE06": -0.31, "methods_agree_on_the_sign": "yes"}, "the wurtzite phase's last filled and first empty levels, in eV": {"HSE06": [-0.02, -0.34]}}, "phases": {"wurtzite": {"search": "PET-MAD relaxed 51 starts, of which 51 kept this phase, and r²SCAN+rVV10 refined 2.", "r²SCAN+rVV10": {"a_A": 3.266, "c_A": 5.227, "c_over_a": 1.6, "mean_u": 0.3818, "least_and_most_buckling_of_a_column_A": [0.33, 0.71], "volume_per_cation_site_A3": 24.14, "by_element": {"Ga": {"coordination": 3.9, "bond_A": 1.954, "bader_charge_e": 1.65}, "Ca": {"coordination": 4.0, "bond_A": 2.266, "bader_charge_e": 1.46}, "Zr": {"coordination": 4.1, "bond_A": 2.075, "bader_charge_e": 2.31}, "N": {"coordination": 3.8, "bond_A": 1.97, "bader_charge_e": -1.69}}}, "r²SCAN": {"a_A": 3.273, "c_A": 5.239}, "PBEsol": {"a_A": 3.269, "c_A": 5.232}, "LDA": {"a_A": 3.239, "c_A": 5.185}, "gap_eV": {"r²SCAN+rVV10": 2.07, "r²SCAN": 2.07, "PBEsol": 1.63, "LDA": 1.81, "HSE06": 2.95}}, "layered hexagonal (held flat)": {"r²SCAN+rVV10": {"a_A": 3.401, "c_A": 4.682, "c_over_a": 1.377, "mean_u": 0.5, "least_and_most_buckling_of_a_column_A": [0.0, 0.0], "volume_per_cation_site_A3": 23.45, "by_element": {"Ga": {"coordination": 3.6, "bond_A": 1.966, "bader_charge_e": 1.67}, "Ca": {"coordination": 4.7, "bond_A": 2.264, "bader_charge_e": 1.42}, "Zr": {"coordination": 4.5, "bond_A": 2.11, "bader_charge_e": 2.33}, "N": {"coordination": 3.6, "bond_A": 1.989, "bader_charge_e": -1.71}}}, "r²SCAN": {"a_A": 3.403, "c_A": 4.718}, "PBEsol": {"a_A": 3.407, "c_A": 4.677}, "LDA": {"a_A": 3.377, "c_A": 4.631}, "gap_eV": {"r²SCAN+rVV10": 1.62, "r²SCAN": 1.6, "PBEsol": 1.2, "LDA": 1.41, "HSE06": 2.4}, "last_filled_and_first_empty_levels'_shifts_from_the_wurtzite_phase_eV": {"HSE06": [0.49, -0.06]}}, "rock salt": {"search": "PET-MAD relaxed 67 starts, of which 67 kept this phase, and r²SCAN+rVV10 refined 5.", "r²SCAN+rVV10": {"a_A": 4.382, "volume_per_cation_site_A3": 21.03, "by_element": {"Ga": {"coordination": 4.6, "bond_A": 2.045, "bader_charge_e": 1.67}, "Zr": {"coordination": 5.6, "bond_A": 2.202, "bader_charge_e": 2.38}, "Ca": {"coordination": 5.8, "bond_A": 2.396, "bader_charge_e": 1.46}, "N": {"coordination": 4.4, "bond_A": 2.065, "bader_charge_e": -1.71}}}, "r²SCAN": {"a_A": 4.415}, "PBEsol": {"a_A": 4.386}, "LDA": {"a_A": 4.34}, "gap_eV": {"r²SCAN+rVV10": 2.19, "r²SCAN": 2.04, "PBEsol": 1.71, "LDA": 1.95, "HSE06": 2.92}, "last_filled_and_first_empty_levels'_shifts_from_the_wurtzite_phase_eV": {"HSE06": [0.11, 0.09]}}, "zinc blende": {"search": "PET-MAD relaxed 51 starts, of which 51 kept this phase, and r²SCAN+rVV10 refined 2.", "r²SCAN+rVV10": {"a_A": 4.59, "volume_per_cation_site_A3": 24.17, "by_element": {"Ga": {"coordination": 4.0, "bond_A": 1.956, "bader_charge_e": 1.63}, "Zr": {"coordination": 4.0, "bond_A": 2.059, "bader_charge_e": 2.27}, "Ca": {"coordination": 4.0, "bond_A": 2.262, "bader_charge_e": 1.45}, "N": {"coordination": 3.8, "bond_A": 1.971, "bader_charge_e": -1.67}}}, "r²SCAN": {"a_A": 4.6}, "PBEsol": {"a_A": 4.595}, "LDA": {"a_A": 4.552}, "gap_eV": {"r²SCAN+rVV10": 1.8, "r²SCAN": 1.79, "PBEsol": 1.37, "LDA": 1.56, "HSE06": 2.66}, "last_filled_and_first_empty_levels'_shifts_from_the_wurtzite_phase_eV": {"HSE06": [0.16, -0.12]}}}, "r²SCAN+rVV10_structure_of_the_wurtzite_phase": {"cell_A": [[9.798, 0.0, 0.0], [0.0, 11.314, 0.0], [0.0, 0.0, 10.454]], "fractional_positions": {"Ga": "0.9998 0.9995 0.9991; 0.1644 0.2463 0.9965; 0.0010 0.1625 0.2504; 0.1605 0.4063 0.2511; 0.9977 0.9988 0.5021; 0.1611 0.2498 0.5020; 0.9975 0.1660 0.7492; 0.1633 0.4104 0.7487; 0.0064 0.5022 0.9950; 0.1571 0.7560 0.0021; 0.0003 0.6712 0.2561; 0.1594 0.9246 0.2520; 0.9952 0.5011 0.5082; 0.1577 0.7566 0.5025; 0.9992 0.6681 0.7482; 0.1606 0.9188 0.7529; 0.3300 0.9975 0.9989; 0.5001 0.2533 0.0022; 0.3310 0.1719 0.2461; 0.5040 0.4036 0.2531; 0.5033 0.2448 0.4978; 0.3319 0.1577 0.7522; 0.3291 0.4913 0.0130; 0.5001 0.7512 0.9985; 0.5050 0.9286 0.2558; 0.5069 0.7549 0.5050; 0.4968 0.9157 0.7494; 0.8326 0.2514 0.9925; 0.6679 0.1600 0.2544; 0.6720 0.9970 0.5055; 0.8345 0.2462 0.5039; 0.6664 0.1657 0.7447; 0.8375 0.4183 0.7532; 0.6639 0.5002 0.9953; 0.8417 0.7506 0.9949; 0.8361 0.9237 0.2555; 0.6764 0.5007 0.5093; 0.8376 0.7528 0.5063; 0.6744 0.6716 0.7491; 0.8405 0.9152 0.7493", "Ca": "0.3336 0.0089 0.4947; 0.5031 0.4043 0.7487; 0.3300 0.6680 0.7643; 0.6661 0.0036 0.9856", "Zr": "0.3269 0.6720 0.2269; 0.3295 0.4948 0.4829; 0.8389 0.4127 0.2455; 0.6712 0.6738 0.2493", "N": "0.9974 0.0034 0.1872; 0.1604 0.2476 0.1839; 0.9983 0.1648 0.4384; 0.1436 0.4120 0.4356; 0.9986 0.0046 0.6885; 0.1640 0.2452 0.6908; 0.9974 0.1663 0.9376; 0.1675 0.4135 0.9405; 0.0109 0.5073 0.1853; 0.1501 0.7615 0.1903; 0.9964 0.6627 0.4413; 0.1448 0.9106 0.4317; 0.0015 0.4992 0.6943; 0.1464 0.7609 0.6847; 0.0039 0.6638 0.9377; 0.1635 0.9178 0.9441; 0.3319 0.0028 0.1944; 0.5050 0.2437 0.1903; 0.3298 0.2019 0.4252; 0.5208 0.4135 0.4419; 0.3271 0.9943 0.7086; 0.4962 0.2182 0.6760; 0.3337 0.1672 0.9435; 0.4948 0.4212 0.9655; 0.3320 0.4851 0.2122; 0.5038 0.7650 0.1887; 0.3328 0.6779 0.4345; 0.5224 0.9088 0.4363; 0.3123 0.4884 0.6692; 0.5195 0.7559 0.6857; 0.3272 0.6615 0.9943; 0.4763 0.9028 0.9334; 0.6715 0.0003 0.2022; 0.8338 0.2408 0.1851; 0.6716 0.1642 0.4414; 0.8355 0.4141 0.4428; 0.6722 0.9977 0.6972; 0.8343 0.2531 0.6896; 0.6644 0.1967 0.9259; 0.8371 0.4214 0.9466; 0.6617 0.4982 0.1892; 0.8443 0.7570 0.1869; 0.6733 0.6643 0.4444; 0.8354 0.9152 0.4434; 0.6888 0.5108 0.6905; 0.8376 0.7513 0.6908; 0.6686 0.6678 0.9453; 0.8563 0.9054 0.9315"}}, "run_times": ["one phase's search with PET-MAD, and its r²SCAN+rVV10 relaxations in our DFT code, 6 runs (96 atoms): 94 to 388 s each on 8 vCPUs (AMD EPYC).", "one route's r²SCAN+rVV10 relaxations and elastic bands in our DFT code, with starts and steps from PET-MAD (96 atoms): 557 s on 8 vCPUs (AMD EPYC).", "r²SCAN+rVV10 single points in our DFT code, with a search for lower electronic states and Bader charges (96 atoms): 499 s on 16 vCPUs (AMD EPYC).", "the phases, bands and saddle relaxed again in r²SCAN, in our DFT code, with steps from PET-MAD (96 atoms): 621 s on 8 vCPUs (AMD EPYC).", "r²SCAN single points in our DFT code, with a search for lower electronic states (96 atoms): 255 s on 16 vCPUs (AMD EPYC).", "the phases, bands and saddle relaxed again in PBEsol, in our DFT code, with steps from PET-MAD (96 atoms): 544 s on 8 vCPUs (AMD EPYC).", "PBEsol single points in our DFT code, with a search for lower electronic states (96 atoms): 84 s on 16 vCPUs (AMD EPYC).", "the phases, bands and saddle relaxed again in LDA, in our DFT code, with steps from PET-MAD (96 atoms): 575 s on 8 vCPUs (AMD EPYC).", "LDA single points in our DFT code, with a search for lower electronic states (96 atoms): 70 s on 16 vCPUs (AMD EPYC).", "HSE06 single points in our DFT code, with a search for lower electronic states (96 atoms): 52 s on one H200."]}